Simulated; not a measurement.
{"fragment": "SiH3SiH2SiH2", "formula": "Si3H7", "face": "NiSi(010)", "about": "Part of a network of reactions for the thermal atomic layer deposition of NiSi on itself. The slab was cut from the crystal at rev-vdW-DF2's lattice (a = 5.156, b = 3.364, c = 5.600 Å), and is 6.7 Å thick, with its lowest 40% of atoms held and Ni and Si outermost. In rev-vdW-DF2 its surface energy is 16% above that of the lowest face that was tried, (111), at chemical potentials midway between those of the film's equilibria with its two neighbouring solids. In rev-vdW-DF2's tests of this slab with Cl, CO and an adatom, a finer k-mesh than the energies' moved an energy of adsorption by up to 0.01 eV (0.9%), a wider cell (where the site was the same) by 0.05 eV (3.9%), and more held layers by 0.03 eV (2.3%), where the percentages are of those energies' mean size. Large adsorbates in the wide cell also shift the top atoms sideways, by up to 0.5 Å, which those tests don't cover. ", "method": "Plane-wave PAW DFT. rev-vdW-DF2 made the structures and vibrations, from starts that learned potentials proposed, and r²SCAN+rVV10, optB88-vdW and RPBE are single points on those structures. optB88-vdW is close kin to rev-vdW-DF2, so their agreement shows little, and RPBE has no dispersion, so it binds large fragments too weakly. A star marks what is adsorbed. Each fragment is alone in its cell on a clean face, where a film that grows is crowded and rough. Energies are electronic, with no zero-point energy unless they say so. The slab is Ni40Si40, with its lowest 32 atoms held, in a cell of 1.16 nm² by 25 Å, with a dipole correction. Its k-mesh is 2×2 shifted for structures and 3×3 shifted for energies, which are extrapolated from a Gaussian smearing of 0.2 eV. Each energy had a search for lower electronic states. rev-vdW-DF2's also tested for a magnet, and the other methods have spin only where it found one. Free molecules and solids were relaxed in rev-vdW-DF2 too, in cells and meshes of their own, and each method has one cutoff for them and the slab. Atoms count as bonded within 1.22 times the sum of their covalent radii plus 0.1 Å, and hollows of different stacking aren't told apart. Wavenumbers are with the slab held still, so by the reduced mass the stretch of a bond to one of its atoms is too low, by up to about half where that atom is much the lighter.", "search": "The learned potential PET-MAD relaxed 112 starts, which were made by docking it at random sites. It then tried 64 changes to the lowest. Another learned potential relaxed 144 more starts. DFT relaxed 6 of the proposed structures. Its state came from none of those searches' starts, but from a second search or a saddle's descent.", "known_errors": ["Against 9 binding energies of H, O and small molecules on Ru, Rh and Ir, derived from measurements, the mean absolute error was 0.33 eV (29% of the mean size) in rev-vdW-DF2, 0.49 (43%) in r²SCAN+rVV10, 0.33 (29%) in optB88-vdW and 0.29 (25%) in RPBE. In rev-vdW-DF2, all of them were too strong. RPBE's error is mostly that of NH₃ and two alkanes, which it binds too weakly or not at all. In rev-vdW-DF2, 7 differences between them of over 0.2 eV (0.61 on average) were 25% off, and 100% had the right sign. So rev-vdW-DF2 missed our pass mark (0.2 eV and 25%, with differences under 50% off and 85% right in sign). Trends between faces are barely tested. No measured case had a halogen, a precursor or a large ligand, or was on Mo or a compound.", "A random 75 early fragments were searched again, about three times as hard and from another seed. In rev-vdW-DF2 that found a state over 0.1 eV lower (3% of a mean formation energy) in 6 of them, by at most 0.8 eV. The larger ones among them had had about 50 to 65 starts on PET-MAD, where later ones have 112."], "first_starts_that_became_something_else_on_PET-MAD": {"SiH3SiH2* + SiH2*": 3, "SiH3SiH2SiH* + H*": 3, "SiH3SiHSiH2* + H*": 1, "SiH2SiH2SiH2* + H*": 1, "others": 1}, "in_rev-vdW-DF2": {"bonded": "Si to 1 Si; Si to 2 Ni (×2); H to 1 Ni (×2)", "bonds_to_the_slab_Å": {"Si1–Si(s)": [2.36], "Si4–Ni(s)": [2.3, 2.37], "H5–Ni(s)": [1.66], "Si7–Ni(s)": [2.29, 2.37], "H8–Ni(s)": [1.62]}, "own_bonds_Å": {"Si1–H2": 1.5, "Si1–H3": 1.5, "Si1–Si4": 2.36, "Si4–H5": 1.64, "Si4–H6": 1.51, "Si4–Si7": 2.79, "Si7–H8": 1.64, "Si7–H9": 1.5, "Si7–H10": 1.5}, "bader_charge_e": 0.18, "bader_charges_e": {"Si1": 1.35, "Si4": 1.15, "Si7": 1.9}, "work_function_eV": {"clean": 5.01, "with_it": 4.83}, "d_band_centre_of_the_bonded_atoms_when_clean_eV": -1.77, "largest_move_of_a_slab_atom_Å": 0.31, "wavenumbers_cm-1": "87 113 137 174 231 258 286 287 345 392 411 465 481 564 573 619 651 665 743 878 892 1238 1336 1420 1463 2062 2090 2099 2108 2133", "poses_and_their_eV_above_it_on_the_structures_mesh": [["Si to 1 Si; Si to 2 Ni (×2); H to 1 Ni (×2)", 0.0], ["Si to 1 Ni and 1 Si; H to 1 Ni (×3); Si to 2 Ni", 0.45], ["Si to 1 Ni and 1 Si; H to 1 Ni (×3); Si to 2 Ni and 1 Si", 0.46], ["Si to 1 Ni and 1 Si; H to 1 Ni (×3); Si to 2 Ni", 0.49], ["Si to 1 Ni and 2 Si; H to 1 Ni (×3); Si to 2 Ni", 0.53]], "structure_Å": "Si1 0.00 0.00 2.24; H2 -0.16 -1.27 3.03; H3 -0.70 1.10 2.98; Si4 2.34 0.17 1.98; H5 3.06 1.64 1.77; H6 3.05 -0.09 3.29; Si7 3.34 -2.42 2.03; H8 3.58 -4.01 1.66; H9 4.69 -2.09 2.59; H10 2.40 -2.65 3.17; Si(s) -0.92 -0.23 0.08; Ni(s) 2.64 -1.24 0.20; Ni(s) 3.15 1.41 0.13; Ni(s) 3.22 -3.79 0.09"}, "run_times": ["a search for a fragment's poses with the learned potential PET-MAD (90 atoms): 491 s on 16 vCPUs (AMD EPYC).", "relaxations with a learned potential, and not DFT (90 atoms): 29 s on one shared H100.", "rev-vdW-DF2 relaxation of a slab, 7 runs (80 to 90 atoms): 40 to 86 s each on 16 vCPUs (AMD EPYC, Intel Xeon).", "rev-vdW-DF2 single point on a slab, with a search for lower electronic states, 3 runs (80 to 90 atoms): 38 to 545 s each on 16 vCPUs (AMD EPYC, Intel Xeon).", "r²SCAN+rVV10 single point on a slab, with a search for lower electronic states, 2 runs (80 to 90 atoms): 293 to 477 s each on 16 vCPUs (Intel Xeon).", "optB88-vdW single point on a slab, with a search for lower electronic states, 2 runs (80 to 90 atoms): 35 to 79 s each on 16 vCPUs (AMD EPYC, Intel Xeon).", "RPBE single point on a slab, with a search for lower electronic states, 2 runs (80 to 90 atoms): 28 to 30 s each on 16 vCPUs (AMD EPYC).", "rev-vdW-DF2 force constants of an adsorbate by finite differences in the DFT code, 2 runs (90 atoms): 497 to 705 s each on 16 vCPUs (AMD EPYC, Intel Xeon)."]}